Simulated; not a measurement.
{"step": "Ta(NH)I3* → TaNI3* + H*", "face": "ε-TaN(10-11)", "about": "Part of a network of reactions for the thermal atomic layer deposition of TaN on itself. The slab was cut from the crystal at rev-vdW-DF2's lattice (a = 5.210, c = 2.913 Å), and is 9.2 Å thick, with its lowest 58% of atoms held and N outermost. In rev-vdW-DF2 it had the lowest surface energy of 12 endings with the film's own formula, of 4 low-index faces that aren't polar, each in its smallest cell. In rev-vdW-DF2's tests of this slab with Cl, CO and an adatom, a finer k-mesh than the energies' moved an energy of adsorption by up to 0.02 eV (0.7%), a wider cell (where the site was the same) by 0.006 eV (0.3%), and more held layers by 0.03 eV (1.1%), where the percentages are of those energies' mean size. Vibrations are taken on a rigid slab, so by the reduced mass the stretch of a bond to one of its N, other than H's, can be a quarter or more too low. The film is taken to be this form of the crystal, though it may grow in another, or be amorphous.", "method": "Plane-wave PAW DFT in our DFT code. rev-vdW-DF2 made the structures and vibrations, from starts that learned potentials proposed, and r²SCAN+rVV10, optB88-vdW and RPBE are single points on those structures. optB88-vdW is close kin to rev-vdW-DF2, so their agreement shows little, and RPBE has no dispersion, so it binds large fragments too weakly. A star marks what is adsorbed. Each fragment is alone in its cell on a clean face, where a film that grows is crowded and rough. Energies are electronic, with no zero-point energy unless they say so. The slab is Ta48N48, with its lowest 56 atoms held, in a cell of 1.12 nm² by 27.5 Å, with a dipole correction. Its k-mesh is 2×2 shifted for structures and 3×3 shifted for energies, which are extrapolated from a Gaussian smearing of 0.2 eV. Each energy had a search for lower electronic states. rev-vdW-DF2's also tested for a magnet, and the other methods have spin only where it found one. Wavenumbers are with the slab held still, so by the reduced mass the stretch of a bond to one of its atoms is too low, by up to about half where that atom is much the lighter. Reactants and products are each at their lowest found, and apart, from runs that aren't among those timed here. Atoms count as bonded within 1.22 times the sum of their covalent radii plus 0.1 Å, and hollows of different stacking aren't told apart.", "search": "The learned potential PET-MAD began 36 scans and 80 guesses with the bonds half made, and refined the lowest, which it also tried at 24 other places. Another learned potential climbed from 32 copies of the lowest tops. DFT tried 2 of the lowest paths, and a lower one may exist. Moves between sites and conformers are taken to be faster than the step. One calculator jumped between all these structures, which is the likely cause of any warning on its trajectory's energy.", "known_errors": ["Against 15 barriers of small molecules on Ru, Rh, Ir and NiAl, derived from measurements (three are those of functionals that match molecular beams, one of them RPBE), the mean absolute error was 0.41 eV (46% of the mean size) in rev-vdW-DF2, 0.50 (55%) in r²SCAN+rVV10, 0.35 (39%) in optB88-vdW and 0.16 (18%) in RPBE. On average rev-vdW-DF2 put the 7 from the gas 0.56 eV (77%) too low, the 5 splittings on the surface 0.29 eV (31%) too low and the 3 recombinations 0.28 eV (22%) too high. In rev-vdW-DF2, 29 differences between them of over 0.2 eV (0.87 on average) were 58% off, and 86% had the right sign. So rev-vdW-DF2 missed our pass mark (0.2 eV and 25%, with differences under 50% off and 85% right in sign). RPBE met it. Trends between faces are barely tested. No measured case had a halogen, a precursor or a large ligand, or was on Mo or a silicide.", "In all 26 whole reactions that were checked against tabulated enthalpies (of metal halides, carbonyls and RuO₄), all four methods put the way from the gaseous precursor to the film too far uphill, by a mean 1.6 to 1.9 eV a molecule (47% to 57% of the mean size). Their spread doesn't show this error, and how it's shared among the steps is unknown.", "A random 162 steps were searched again on PET-MAD alone, about three times as hard and from another seed. In rev-vdW-DF2 its top was over 0.1 eV lower (about 14% of a typical barrier) in 24, and that much higher in 11. Only 10 of the lower ones were converged saddles that lead to the products, and those were at most 0.5 eV lower.", "As a test of the program alone, VASP made r²SCAN+rVV10 single points on the same structures for 1099 steps of smaller fragments without spin. Its barriers differed from our DFT code's by a mean 0.004 eV (0.6% of their mean size), and by at most 0.03."], "outcome": "The top is a saddle that was converged on DFT's forces, with a negative curvature along its mode. DFT relaxations from its two sides gave the structures before and after it. Those could stop at 0.05 eV/Å, so either may be a shelf and no true minimum.", "top_above_the_reactants_eV": {"rev-vdW-DF2": 1.18, "r²SCAN+rVV10": 1.14, "optB88-vdW": 1.17, "RPBE": 1.17, "range": "0.04 eV, 3% of their mean size (0.04 eV without RPBE)"}, "reaction_energy_eV": {"rev-vdW-DF2": -1.97, "r²SCAN+rVV10": -2.12, "optB88-vdW": -1.96, "RPBE": -1.75, "range": "0.37 eV, 19% of their mean size (0.16 eV without RPBE)", "signs": "agree"}, "rates": {"about": "By transition-state theory, at kT/h over the highest in free energy of the top and the two sides, with no tunnelling, diffusion or count of equivalent paths. Where two fragments meet, a constant is per site, and is to be multiplied by both coverages. The adsorbate's atoms vibrate harmonically on a rigid slab, with imaginary modes and those under 50 cm⁻¹ raised to that, which understates the entropy of what is loosely bound.", "°C": [200, 300, 400], "forward": {"rev-vdW-DF2_zero_point_change_to_the_top_eV": -0.14, "rev-vdW-DF2_prefactor_over_the_top_at_300_°C_per_s": "4.9e+12", "log10_rate_constant_per_s": {"rev-vdW-DF2": [1.6, 3.6, 4.9], "r²SCAN+rVV10": [2.0, 3.9, 5.2], "optB88-vdW": [1.7, 3.7, 5.0], "RPBE": [1.6, 3.6, 5.0], "range": [0.4, 0.3, 0.3], "range_without_RPBE": [0.4, 0.3, 0.3]}}, "backward": {"rev-vdW-DF2_zero_point_change_to_the_top_eV": -0.06, "rev-vdW-DF2_prefactor_over_the_top_at_300_°C_per_s": "1.9e+13", "log10_rate_constant_per_s": {"rev-vdW-DF2": [-19.7, -13.9, -9.8], "r²SCAN+rVV10": [-20.8, -14.8, -10.6], "optB88-vdW": [-19.4, -13.6, -9.6], "RPBE": [-17.3, -11.9, -8.1], "range": [3.5, 2.9, 2.5], "range_without_RPBE": [1.4, 1.2, 1.0]}}}, "in_rev-vdW-DF2": {"apart": {"Ta(NH)I3*": "Ta to 1 N and 2 Ta; I to 2 Ta; N to 1 Ta", "TaNI3*": "Ta to 1 N and 2 Ta; I to 1 Ta; I to 2 Ta; N to 2 Ta", "H*": "H to 2 Ta"}, "along_the_path": {"before": {"eV_against_the_top_on_the_structures_mesh": -1.2, "parting_N5–H6_Å": 1.03, "bonded": "Ta to 1 N and 2 Ta; I to 2 Ta; N to 1 Ta"}, "top": {"eV_against_the_top_on_the_structures_mesh": 0.0, "parting_N5–H6_Å": 1.29, "bonded": "Ta to 1 N and 2 Ta; I to 1 Ta; N to 1 Ta; H to 1 Ta"}, "after": {"eV_against_the_top_on_the_structures_mesh": -2.81, "parting_N5–H6_Å": 2.79, "bonded": "Ta to 1 N and 2 Ta; I to 3 Ta; I to 1 Ta; N to 1 Ta; H to 2 Ta"}}, "at_the_top": {"bonds_to_the_slab_Å": {"Ta1–N(s)": [1.96], "Ta1–Ta(s)": [3.01, 3.39], "I2–Ta(s)": [2.79], "N5–Ta(s)": [2.05], "H6–Ta(s)": [1.96]}, "own_bonds_Å": {"Ta1–I2": 3.27, "Ta1–I3": 2.68, "Ta1–I4": 2.72, "Ta1–N5": 1.87, "N5–H6": 1.29}, "bader_charge_e": -0.55, "bader_charges_e": {"Ta1": 1.98, "I2": -0.5, "I3": -0.46, "I4": -0.43, "N5": -1.2, "H6": 0.04}, "work_function_eV": {"clean": 4.28, "with_it": 4.69}, "d_band_centre_of_the_bonded_atoms_when_clean_eV": 0.84, "largest_move_of_a_slab_atom_Å": 0.13, "wavenumbers_cm-1": "1202i 17 25 31 38 46 57 71 104 123 131 182 215 279 532 711 740 1544", "structure_Å": "Ta1 0.00 0.00 1.94; I2 2.85 1.58 2.16; I3 -0.93 1.83 3.66; I4 1.68 -2.08 2.44; N5 -1.48 -1.08 1.56; H6 -1.14 -2.14 0.90; Ta(s) 1.68 -0.87 -0.88; Ta(s) -1.59 -0.82 -0.47; N(s) 0.20 0.26 0.01; Ta(s) 3.78 1.84 -0.45"}}, "notes": ["Past the top further bonds part, to give TaNI2* + H* + I*, so the path doesn't end at the equation's products, and any backward rate follows only from detailed balance."], "doubts": ["Some of these results are doubtful; see the notes after them."], "notes_on_the_results": {"doubts": ["Ta(NH)I3* has a pose 1.19 eV lower in rev-vdW-DF2 that counts as broken, though its Ta–I distance is only 3.69 Å, so its energy depends on where a bond is taken to end."]}, "run_times": ["a search for a fragment's poses with the learned potential PET-MAD (102 atoms): 964 s on 16 vCPUs (Intel Xeon).", "a search for a step's saddles with the learned potential PET-MAD (102 atoms): 2,166 s on 16 vCPUs (AMD EPYC).", "rev-vdW-DF2 search for a saddle and its ends in our DFT code, with the learned potential PET-MAD choosing the steps, 2 runs (102 atoms): 1,882 to 2,282 s each on 16 vCPUs (AMD EPYC).", "rev-vdW-DF2 relaxation of a slab in our DFT code (96 atoms): 72 s on 16 vCPUs (AMD EPYC).", "rev-vdW-DF2 single point on a slab in our DFT code, with a search for lower electronic states, 3 runs (96 to 102 atoms): 88 to 694 s each on 16 vCPUs (AMD EPYC, Intel Xeon).", "r²SCAN+rVV10 single point on a slab in our DFT code, with a search for lower electronic states, 2 runs (96 to 102 atoms): 280 to 757 s each on 16 vCPUs (AMD EPYC, Intel Xeon).", "optB88-vdW single point on a slab in our DFT code, with a search for lower electronic states, 2 runs (96 to 102 atoms): 127 to 172 s each on 16 vCPUs (AMD EPYC, Intel Xeon).", "RPBE single point on a slab in our DFT code, with a search for lower electronic states, 2 runs (96 to 102 atoms): 103 to 322 s each on 16 vCPUs (Intel Xeon).", "searches for saddles and their ends with a learned potential, and not DFT (102 atoms): 25 s on one shared H100.", "rev-vdW-DF2 force constants of an adsorbate by finite differences in our DFT code (102 atoms): 1,857 s on 16 vCPUs (Intel Xeon)."]}